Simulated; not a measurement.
{"formula": "CaLu0.5Al1.5O4", "space_group": "Pnma", "property": "random alloy", "of": {"alloy": "Ca(Lu1-xAlx)2O4", "x": 0.75}, "method": {"name": "r²SCAN on a special quasirandom cell of 112 atoms, at 0 K and without the entropy of mixing; the gap is HSE06's without spin–orbit coupling, self-consistent on one k-point, plus what a dense mesh adds in the end members, and with degenerate band edges averaged", "program": "The DFT code, and icet 4.0 for the arrangement", "known_error": "In our tests on crystals other than halides to which it gave 4 to 6 eV, HSE06 missed 14 measured band gaps by 0.4 eV on average, nearly always too narrow, and 28 edges of absorption by as much, either way; in 15 alloys, mostly of tetrahedral semiconductors, its bowing was 0.2 eV off on average."}, "notes": ["The distances are means over each shared site's 6 nearest atoms.", "Lu is spread evenly over 2 kinds of site, though real atoms may prefer one."], "structure": {"cell": {"a": 9.147, "b": 2.987, "c": 10.594}, "sites": [["Ca", "4c", 0.2446, 0.25, 0.1514], [{"Lu": 0.25, "Al": 0.75}, "4c", 0.0795, 0.25, 0.8926], [{"Lu": 0.25, "Al": 0.75}, "4c", 0.0684, 0.25, 0.3885], ["O", "4c", 0.0777, 0.25, 0.5735], ["O", "4c", 0.2937, 0.25, 0.8402], ["O", "4c", 0.3826, 0.25, 0.5191], ["O", "4c", 0.4787, 0.25, 0.2834]], "relaxed_in": "r²SCAN", "starting_structure": "one between the relaxed CaLu2O4 and CaAl2O4, both begun in the structure of CaLu2O4, which is a measured one from the Crystallography Open Database"}, "values": {"band_gap_eV": 5.99, "band_gap_with_spin_orbit_eV": 5.81, "gap_type": "direct", "valence_top_at": "Γ", "conduction_bottom_at": "Γ", "bowing_at_this_x_eV": 2.19, "bowing_with_spin_orbit_eV": 2.87, "end_members_gaps_in_this_structure_eV": {"CaLu2O4": 5.35, "CaAl2O4": 6.75}, "mixing_energy_meV_per_atom": 60.3, "interaction_parameter_eV_per_shared_site": 1.125, "formation_energy_eV_per_atom": -3.322, "density_g_per_cm3": 5.33, "volume_Å3_per_atom": 10.34, "volume_above_vegards_law_percent": 0.7, "mean_nearest_neighbour_distances_Å": {"Lu–O": 2.18, "Al–O": 1.96}}, "ground_state": {"method": "r²SCAN", "program": "dft", "energy_above_hull_meV_per_atom": 96}, "notes_on_the_results": {"notes": ["The gap with spin–orbit coupling is HSE06's, less the 0.18 eV that the coupling takes from r²SCAN's gap in this cell.", "Among measured and predicted phases the hull is of Ca2Al2O5 (Ima2), Lu3Al5O12 (Ia-3d) and Lu2O3 (Ia-3), and lies 36 meV per atom below the end members in this structure, from which the mixing energy is taken.", "The structure is the supercell's average, in CaLu2O4's symmetry, and the atoms lie up to 0.34 Å from its sites. A learned potential took the relaxation's first steps, and DFT finished it.", "The formation energy is relative to fcc Ca, fcc Al, hcp Lu (ferromagnetic in r²SCAN, unlike the real metal; the moments lower that metal by about 25 meV per Lu atom) and O₂ molecules."]}, "run_times": {"this_property": ["r²SCAN single point, 3 runs (28 atoms): from 20 s to 33 s (both of those: 24 k-points, spin-polarised) on 4 vCPUs, summing to 81 s.", "r²SCAN relaxation, 2 runs (28 atoms): 21 s (24 k-points, 5 steps) and 49 s (20 k-points, 7 steps) on 4 vCPUs (Intel Xeon).", "r²SCAN single point with band energies, 2 runs (28 atoms, 24 k-points): 16 s (bands at 4 k-points) and 42 s (bands at 70 k-points) on 4 vCPUs (Intel Xeon 6975P-C).", "The learned potential PET-MAD, first guess at the structure, which DFT may not use (28 atoms): 15 s on 4 vCPUs (AMD EPYC).", "r²SCAN single point, 4 runs (28 atoms): from 11 s (32 k-points) to 23 s (40 k-points, spin-polarised) on 4 vCPUs (AMD EPYC), summing to 71 s.", "r²SCAN single point (28 atoms, 162 k-points): 7 s on 16 vCPUs (AMD EPYC).", "r²SCAN relaxation, 2 runs (5 steps): 7 s (28 atoms, 40 k-points) and 64 s (112 atoms, 2×2×2 k-mesh) on 16 vCPUs (AMD EPYC).", "r²SCAN relaxation, 2 runs (28 atoms): 14 s (24 k-points, 2 steps) and 18 s (32 k-points, 6 steps) on 4 vCPUs (AMD EPYC).", "r²SCAN single point with band energies, 2 runs: 10 s (28 atoms, 40 k-points, bands at 78 k-points) and 16 s (112 atoms, 1 k-point, bands at 1 k-point) on 16 vCPUs (AMD EPYC).", "r²SCAN single point with band energies, 3 runs (28 atoms): from 9 s to 14 s (both of those: 4 k-points, bands at 1 k-point) on 4 vCPUs (AMD EPYC), summing to 34 s.", "The learned potential PET-MAD, relaxations of the shaken end members, with the choice of their supercell (112 atoms): 57 s on 4 vCPUs (AMD EPYC).", "HSE06 single point with band energies, 4 runs (28 atoms, bands at 1 k-point): from 14 s to 34 s (both of those: 4 k-points) on 16 vCPUs (AMD EPYC), summing to 88 s.", "icet and the learned potential PET-MAD, search for a special quasirandom structure, and its relaxation to start DFT from (112 atoms): 93 s on 4 vCPUs (AMD EPYC).", "r²SCAN+SOC single point with band energies, 2 runs (28 atoms, 4 k-points, bands at 1 k-point): 20 to 37 s each on 4 vCPUs (AMD EPYC).", "r²SCAN+SOC single point with band energies (112 atoms, 1 k-point, bands at 1 k-point): 57 s on 16 vCPUs (AMD EPYC).", "HSE06 single point with unfolded bands (112 atoms, 1 k-point, bands at 1 k-point): 9.2 min on 16 vCPUs (AMD EPYC).", "Together these used 4.2 vCPU-hours.", "Its runs, timed or not, include those on its pure end members."]}}